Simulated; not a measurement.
{"formula": "Fe3Ir2", "space_group": "C2/m", "property": "Mössbauer parameters", "of": {"nucleus": "193Ir"}, "method": {"name": "r²SCAN", "program": "dft", "known_error": "These runs use the DFT code's usual PAW data, as the ground state did."}, "notes": ["The hyperfine field rests on the calculated magnetic order, leaves out its orbital and dipolar parts, which can be as large, and isn't given as a value. It has hardly been tested at this nucleus, and may be several times off.", "Spin–orbit coupling is left out, which can move the gradients at and beside Ir. In our tests it moved some heavy elements' by next to nothing, and Bi's in Bi₂Se₃ by over half.", "The gradients are those of the magnetic state, whose order, uneven filling of the orbitals or slight distortion can give a site a gradient or an asymmetry that the structure's symmetry forbids.", "The remaining notes are on the crystal's structure and ground state.", "r²SCAN puts the magnetic metals Cr, Fe and Co too low in energy beside many of their compounds, so one that has been made can seem unstable, most of all where that element is among its competing phases.", "r²SCAN can give a metal moments that are too large, or that the real one lacks, and can choose the wrong order."], "values": {"sites": {"Ir": {"isomer_shift_mm_per_s": 0.78, "quadrupole_splitting_mm_per_s": -0.94, "Vzz_1e21_V_per_m2": -6.03, "asymmetry": 0.27, "Vzz_axis": "at 45° to its shortest bond (to Fe)", "contact_hyperfine_field_T": null}}}, "structure": {"cell": {"a": 8.169, "b": 3.747, "c": 5.831, "beta": 133.19}, "sites": [["Fe", "2a", 0, 0, 0], ["Fe", "4i", 0.1964, 0, 0.599], ["Ir", "4i", 0.4088, 0, 0.205]], "relaxed_in": "r²SCAN", "starting_structure": "a calculated one from the Alexandria database"}, "ground_state": {"method": "r²SCAN", "program": "dft", "energy_above_hull_meV_per_atom": 99, "magnetic_order": "antiferromagnetic"}, "notes_on_the_results": {"notes": ["The parameters are for atoms at rest. Velocities are for the γ ray of 73 keV. The splitting has the sign of eQVzz, for the ground level's tabulated quadrupole moment Q of +751 mb (Stone, IAEA, INDC(NDS)-0833, 2021).", "At Ir the calculation gives a contact hyperfine field of size 27.5 T.", "By Löwdin's projections in the DFT code, Ir's d orbitals hold 8.08 electrons, and dxy + dx²−y² − (dxz + dyz)/2 − dz² is +0.02, with z along the axis of Vzz. These counts move charge from anions to cations, so they compare only between sites with like neighbours, and to about 0.03 electron. A positive imbalance makes Vzz more positive, but uneven p orbitals, which aren't counted, often outweigh it.", "The isomer shift is against Ir metal, from the density at the nucleus by a straight line that is fitted to the measured shifts of 7 sites. So few sites make the known error itself unsure, and five of them are complex ions, which we calculated in salts of our own choice."]}, "run_times": {"this_property": ["r²SCAN single point with electric field gradients (10 atoms, 3,000 k-points, spin-polarised): 3.7 min on 16 vCPUs (Intel Xeon).", "r²SCAN single point with electric field gradients on a coarser k-mesh as a check (10 atoms, 1,536 k-points, spin-polarised): 96 s on 16 vCPUs (Intel Xeon).", "r²SCAN single point (10 atoms, 648 k-points, spin-polarised): 40 s on 16 vCPUs (AMD EPYC).", "Together these used 95 vCPU-minutes."]}}